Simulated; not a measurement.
{"formula": "Cu2SnS3", "space_group": "Cc", "property": "point defect", "of": {"defect": "F on S's site", "site": ["S", "4a", 0.371, 0.0904, 0.1171]}, "method": {"name": "HSE06 supercell at one k-point, with the atoms held where r²SCAN left them after a search in PBEsol, and corrected for its size", "program": "VASP 6.6.1, with our DFT code for the band gap and the permittivities, our DFT code for the step to the valence-band top, and pydefect 0.10.1 for the correction", "known_error": "Twenty donors' levels were 0.13 eV from measured ones on average, but the eight deeper than 0.1 eV were 0.3 off and the worst 1.2; those tests had no host whose gap r²SCAN closes. Any check of this hybrid's levels against measurement, here or in the notes, used r²SCAN's step from the supercell's highest filled level to the valence-band top. None was repeated with the hybrid's own step, which is used here. That step is calculated in our DFT code, and is taken to be the same in VASP."}, "notes": ["The values leave out spin–orbit coupling.", "The remaining notes are on the crystal's structure and ground state.", "r²SCAN puts Cu's and Ag's filled d levels too high, so such a compound's gap is typically 0.6 to 1.1 eV too narrow, and can close."], "caution": "Some of these results are doubtful; see the notes after them.", "values": {"host_band_gap_eV": 0.57, "stable_charges": [0, -1], "further_charges_may_be_stable": true, "transition_levels": [{"charges": "0/-1", "above_valence_band_eV": null, "below_conduction_band_eV": null}]}, "structure": {"cell": {"a": 6.642, "b": 11.502, "c": 6.665, "beta": 109.64}, "sites": [["Cu", "4a", 0, 0.0819, 0], ["Cu", "4a", 0.0098, 0.2477, 0.4995], ["Sn", "4a", 0.0211, 0.4072, 0.0168], ["S", "4a", 0.371, 0.0904, 0.1171], ["S", "4a", 0.3756, 0.2606, 0.6352], ["S", "4a", 0.4062, 0.4155, 0.1353]], "relaxed_in": "r²SCAN", "starting_structure": "a measured one from the Crystallography Open Database"}, "ground_state": {"method": "r²SCAN", "program": "our DFT code", "energy_above_hull_meV_per_atom": 19, "magnetic_order": "none"}, "notes_on_the_results": {"notes": ["Charges from +1 to −3 were calculated, in a supercell of 48 atoms whose images lie 10.2 Å apart. There, at one mean-value k-point, away from Γ, VASP relaxed 19 defect structures with PBEsol, and then, with r²SCAN, the best at each charge that the defect held. A relaxation stops, often at its first step in the second functional, once it is predicted to gain under 4 meV more in the first or 8 meV in the second, and that gain is counted. One that runs out of steps may have up to 50 meV left. The size correction (after Kumagai and Oba) uses a static permittivity of 13.9 to 14.7 by axis, from our DFT code's perturbation theory with r²SCAN. That functional gives this crystal next to no gap, so the permittivity is a rough one, from a coarse k-mesh that avoids the points of high symmetry. Of three sites it is on the one that is lowest at a charge of +1, by 0.20 and 0.23 eV in PBEsol. Its other charges were started only there, and on another site its levels may differ.", "VASP then ran HSE06 on two of the defect's structures and on the perfect cell, with the atoms held. Those are the states that were stable in r²SCAN or might become so, and the hybrid hasn't tested any other charge. The valence-band top is the perfect cell's highest level, moved by HSE06's own step from its k-point to the true top, and the gap of 0.6 eV is HSE06's by our DFT code. The step from the perfect cell's highest filled level to the valence-band top is 0.11 eV, by two HSE06 runs in our DFT code on r²SCAN's structures: the perfect supercell at its one k-point, and the crystal's own cell on a k-mesh. Having only one k-point shifts that level, usually downwards through the exact exchange, and counting the step from it cancels that error.", "As the Fermi level rises through the gap, the defect's charge goes from 0 to −1. (0/−1) isn't settled: at a charge of 0, no state was found that holds its hole, but with a calculated band mass of 2.7 free-electron masses that would be bound too tightly for a hydrogen-like model. It isn't known whether the defect can turn positive.", "Counting from the valence-band top, the study from r²SCAN's energies, in the same gap, has (0/−1) not settled.", "At a charge of −1, it has 1 Sn at 2.20 Å and 2 Cu at 2.31 to 2.37 Å, where S had 2 Cu at 2.33 Å and 2 Sn at 2.51 Å (of which 1 Sn is now 3.07 Å away), and lies 0.9 Å off the site.", "In HSE06 some of the charge is in a band at a charge of 0, so that state is left out.", "These further numbers aren't settled. A state at a charge of 0 isn't counted, since some of the charge is in a band. If it is counted, then by HSE06's own states, at 0 and −1, (0/−1) lies 0.18 eV above the valence-band top. The energy of so spread a hole depends on the cell. At its one k-point, the perfect crystal's highest filled level lies 0.11 eV below the valence-band top, and the hole gains up to 0.14 eV by exchange with itself.", "With so narrow a gap in r²SCAN the bands are far from parabolic, so the band mass is rough, and so is a shallow level's depth. Only the nearest neighbours are listed, so longer bonds may be left out.", "The study in r²SCAN has this doubt. By a count of its electrons it could be a donor, but no run at a positive charge gave a state that is counted. r²SCAN's valence band lies above HSE06's, and may cover a donor level. So any level near that band may be wrong, and a positive charge may be stable."]}, "run_times": {"this_property": ["Our DFT code, r²SCAN single point, 2 runs (12 atoms): 12 s (36 k-points) and 23 s (180 k-points) on 4 vCPUs (AMD EPYC).", "Our DFT code, HSE06 single point with band energies, 2 runs (12 atoms, 4×4×4 k-mesh): 2.0 min (bands at 4 k-points) and 2.3 min (bands at 5 k-points) on 16 vCPUs (AMD EPYC).", "Our DFT code, HSE06 single point (12 atoms, 4×4×4 k-mesh): 76 s on 16 vCPUs (AMD EPYC).", "Our DFT code, r²SCAN single point with band energies (12 atoms, 84 k-points, bands at 4 k-points): 12 s on 4 vCPUs (AMD EPYC).", "Our DFT code, r²SCAN DFPT permittivity and Born charges with their ground state (12 atoms, 36 k-points): 3.0 min on 16 vCPUs (AMD EPYC).", "Our DFT code, r²SCAN DFPT Γ-point phonons with their ground state (12 atoms, 36 k-points): 22 min on 16 vCPUs (AMD EPYC).", "pydefect, finite-size charge corrections, 21 runs: 2 to 3 s each on 4 vCPUs, summing to 48 s.", "Our DFT code, HSE06 single point of the perfect supercell for the step to the valence-band top (48 atoms, 1 k-point): 13 s on 16 vCPUs (Intel Xeon).", "Our DFT code, HSE06 single point with band edges for the step to the valence-band top (12 atoms, 100 k-points): 23 s on 16 vCPUs (Intel Xeon).", "Its runs, timed or not, include those on the perfect crystal, and the semilocal search for the defect's structures."]}}